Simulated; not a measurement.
{"formula": "Fr2K2OI2", "space_group": "I4/mmm", "property": "spin–orbit splittings at the band edges", "method": {"name": "r²SCAN with spin–orbit coupling", "program": "dft", "known_error": "In our tests on 11 semiconductors with no atom heavier than tellurium, r²SCAN's split-off energies were typically 5% under the measured ones (in Carrier and Wei, arXiv:cond-mat/0403409), while its gaps are usually too narrow, and its spin splittings have had only one test against measurement (Sakano et al., arXiv:1205.3005)."}, "notes": ["The bands, and so the gap, were made self-consistent with spin–orbit coupling, with no atom moved.", "The crystal has an inversion, which with time reversal keeps every level twofold, so no band's spins are split.", "The remaining notes are on the crystal's structure and ground state.", "Nearly all the compounds of Fr from which the hull is built are copies of like elements' compounds, so a missing competing phase is likelier than usual.", "The gap in r²SCAN+rVV10 is typically 20 to 30% too narrow, by our tests."], "values": {"r²SCAN_gap_without_the_coupling_eV": 1.67, "r²SCAN_gap_with_the_coupling_eV": 1.65, "valence_top_at": "Γ", "conduction_bottom_at": "Γ", "valence_spin_splitting_meV": 0, "valence_spin_splitting_coefficient_α_eV_Å": 0, "conduction_spin_splitting_meV": 0, "conduction_spin_splitting_coefficient_α_eV_Å": 0}, "structure": {"cell": {"a": 5.486, "c": 18.712}, "sites": [["Fr", "4e", 0, 0, 0.1506], ["K", "4c", 0, 0.5, 0], ["O", "2a", 0, 0, 0], ["I", "4e", 0, 0, 0.3723]], "relaxed_in": "r²SCAN+rVV10", "starting_structure": "a guess, made by putting other elements into another crystal's structure, with its cell estimated from like compounds, by learned potentials and a fit to DFT's volumes"}, "ground_state": {"method": "r²SCAN+rVV10", "program": "dft", "energy_above_hull_meV_per_atom": 10, "magnetic_order": "none"}, "notes_on_the_results": {"notes": ["Without the coupling, the valence edge at Γ has three levels within 69 meV. With it, the second pair of levels there lies 72 meV lower than the first, and the third 110 meV lower. The closest fit to one threefold level has a split-off energy of 54 meV. That doesn't count as a value, since the fit misses one of the levels by 7.9 meV.", "Without the coupling, the conduction edge isn't a threefold level that lies clear of the other bands, so it gets no split-off energy."]}, "run_times": {"this_property": ["r²SCAN single point, 2 runs (7 atoms): 9 s (36 k-points) and 18 s (147 k-points) on 4 vCPUs (Intel Xeon).", "r²SCAN single point with band energies, 2 runs (7 atoms, 36 k-points): 12 s (bands at 3 k-points) and 35 s (bands at 49 k-points) on 4 vCPUs (Intel Xeon).", "r²SCAN+SOC single point with band energies (7 atoms, 36 k-points, with a search for the band edges over many further k-points): 1.7 min on 16 vCPUs (Intel Xeon).", "Together these used 32 vCPU-minutes."]}}